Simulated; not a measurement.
{"material": "HfO2 with Ti on 12.5% of the cation sites, as a (111) film at 0% biaxial strain", "series": ["HfO2 with n Ti on cation sites, in a cell of 32 formula units, as a (111) film at 0% strain: the number n changes", "Fluorite oxides with 4 Ti on cation sites, in a cell of 32 formula units, as a (111) film at 0% strain: the host changes", "HfO2 with 4 X on cation sites, in a cell of 32 formula units, as a (111) film at 0% strain: the element X changes", "HfO2 with 4 Ti on cation sites, in a cell of 32 formula units, as a (111) film: the strain changes"], "method": "Plane-wave PAW DFT in our DFT code, with static nuclei, in a neutral periodic cell of 32 formula units, Hf28Ti4O64. Structures were searched with the learned potential PET-MAD, which also proposed the steps, and relaxed on r²SCAN+rVV10's forces at the k-point (¼, ¼, ¼). Values in r²SCAN, PBEsol and LDA are each relaxed again in that functional, on its own lattice, and HSE06's are single points on the r²SCAN+rVV10 structures. Energies, gaps and charges are taken on four k-points that include Γ, after a search for lower electronic states, which also tries spin in the main method, and in the others if the gap is narrow. A gap is between the last filled and the first empty level there, a defect's included. The smooth cutoff is centred at 570 eV, or 510 eV in HSE06. The film is a bulk cell with no surfaces, whose plane is held at this strain from the same composition's stress-free polar phase (positive is tensile). It can stretch and shear out of that plane. The polar phase's long axis is a, its polar and spacer layers alternate along b, and its polar axis is c. Space groups are those of the pure oxides. The starting state was tested for a plateau by relaxing its atoms further, towards 0.001 eV/Å, and then its cell if they moved, and any fall of over 0.5 meV per formula unit was kept. The reversed states and any minimum on a route weren't tested so. The cations are in one fixed quasi-random arrangement. Coordinations are Hoppe's effective ones, with their weighted bond lengths. The dopants' and vacancies' sites aren't searched again in the reversed state, so it can differ in energy. Uniform reversal is a climbing elastic band on which the rows of anions along c are held in step, as is the ions' net shift along a and b. The atoms are otherwise free. A barrier is its top over the starting state. That top wasn't tested for a second unstable direction, so a lower way may lie beside it. The polarisation is half the charge that a reversal moves along c, by Berry phases. Those phases, and the images' and the reversed state's energies, are at (¼, ¼, ¼). The steepest slope is the field along c at which the band's own path would run downhill throughout. Nothing is relaxed in a field, so it only estimates the intrinsic coercive field. Real films switch by nuclei and moving walls, at lower fields. The free path holds no atoms, and its barrier depends on the cell's size. It was searched with PET-MAD, on which its way between the saddles rests. The other methods have only the saddle that is highest in the main one.", "known_errors": ["The checks against measurements give mean differences, for r²SCAN+rVV10 unless another method is named. Our marks were set beforehand. A value's is in brackets, and changes between compositions or stresses have to be within 50% of their size, with 80% going the right way.", "The polarisation by the tetragonal route, against spontaneous ones inferred from Y-doped HfO2 films: 12% off on 3 values (mark 20%). This met our marks.", "That polarisation, against √3 times the remanent one of (111) HfO2 films with Ce, Y or Zr: 2.1 times as large on 5 values (mark 20%); the changes are 46% off; 2 of 2 go the right way. This missed our marks. A remanent value counts only the part of a film that is polar and switches.", "The steepest slope of a uniform reversal's energy against its polarisation, on the route where it's least, against the coercive fields along c of (111) HfO2 films with Ce, Y or Zr: 7.7 times as large on 5 values (mark 50%). This missed our marks. Films switch by nuclei and moving walls.", "Barriers have no measured values. Other dopants weren't checked, nor the effects of vacancies or strain.", "VASP's r²SCAN+rVV10 differs by 4% on 22 barriers (of 74 meV per formula unit on average).", "In undoped crystals, on 24 barriers (of 106 meV per formula unit on average), the differences from the RPA are 5% for r²SCAN+rVV10, 7% for r²SCAN, 5% for PBEsol, 9% for LDA and 12% for HSE06.", "The free path is searched twice, the second time harder, and the lower sound one is kept. ", "Our DFT code warns that the Berry phases' mesh is coarse, but 2×2×4 k-points changed 15 polarisations by 0.3% at most.", "Another quasi-random arrangement of the dopants changed 48 uniform barriers by 11% on average, and 37 meV per formula unit at most."], "doubts": ["Some of these results are doubtful; see the notes after them."], "starting_state": {"r²SCAN+rVV10": {"a_b_c_A": [5.216, 4.973, 5.015], "volume_per_cation_site_A3": 32.52, "by_element": {"Ti": {"coordination": 6.1, "bond_A": 2.021, "bader_charge_e": 2.36}, "Hf": {"bond_A": 2.126, "bader_charge_e": 2.73}, "O": {"coordination": 3.4, "bond_A": 2.109, "bader_charge_e": -1.34}}, "mean_anion_shifts_from_fluorite_A": {"tetragonal_along_a": 0.361, "polar_along_c": 0.28, "antipolar_along_c": 0.285}, "mean_stress_in_the_plane_GPa": -0.2}, "gap_eV": {"r²SCAN+rVV10": 3.31, "HSE06": 4.59}}, "uniform_reversal": {"by the tetragonal structure": {"motion": "The threefold oxygens go back through their fluorite sites, and the same layers end polar.", "barrier_meV_per_formula_unit": {"r²SCAN+rVV10": 65.6, "r²SCAN": 54.8, "PBEsol": 62.3, "LDA": 72.2, "HSE06": 50.4}, "polarisation_uC_per_cm2": {"r²SCAN+rVV10": 54.5, "r²SCAN": 50.9, "PBEsol": 55.1, "LDA": 58.6}, "steepest_slope_as_a_field_there_and_back_MV_per_cm": {"r²SCAN+rVV10": [11.0, 15.2], "r²SCAN": [21.3, 9.6], "PBEsol": [11.0, 15.0], "LDA": [12.7, 17.8]}, "reversed_state's_energy_meV_per_formula_unit": {"r²SCAN+rVV10": 2.4, "r²SCAN": 3.3, "PBEsol": 2.1, "LDA": 1.9}, "r²SCAN+rVV10": {"tetragonal_minimum": "a distorted one, in which only 46% of the Hf and Zr that could have eight bonds keep them", "polarisation_normal_to_the_film_uC_per_cm2": 31.8, "anions'_mean_travel_against_the_cations_A": 0.565, "effective_charge_of_an_anion_over_that_travel_e": -1.96, "images": {"charge_switched_uC_per_cm2": [0.0, 9.0, 19.1, 29.6, 40.1, 50.1, 56.9, 64.9, 75.5, 82.8, 91.1, 100.2, 109.0], "energy_meV_per_formula_unit": [0.0, 10.2, 30.4, 47.3, 52.8, 46.6, 39.5, 52.4, 65.9, 60.9, 43.7, 16.3, 2.4], "largest_force_left_eV_per_A": 0.04}}, "top": {"r²SCAN+rVV10": {"a_b_c_A": [5.245, 5.027, 5.034], "angles_deg": [89.2, 89.4, 89.1], "volume_per_cation_site_A3": 33.17, "by_element": {"Ti": {"coordination": 4.5, "bond_A": 1.918, "bader_charge_e": 2.34}, "Hf": {"coordination": 6.2, "bond_A": 2.115, "bader_charge_e": 2.73}, "O": {"coordination": 3.0, "bond_A": 2.087, "bader_charge_e": -1.34}}, "mean_anion_shifts_from_fluorite_A": {"tetragonal_along_a": 0.351, "polar_along_c": -0.111, "antipolar_along_c": -0.108}, "mean_stress_in_the_plane_GPa": 1.2}, "gap_eV": {"r²SCAN+rVV10": 3.46, "HSE06": 4.73}}}, "with the layers changing roles": {"motion": "The spacer layers turn polar as the polar ones turn into spacers. Halfway is the Pbcn structure, or the tetragonal one where the antipolar shift vanishes.", "barrier_meV_per_formula_unit": {"r²SCAN+rVV10": 59.7, "r²SCAN": 34.0, "PBEsol": 57.2, "HSE06": 22.2}, "HSE06_along_the_band": {"about": "The r²SCAN+rVV10 top is image 4, where the start is 0. HSE06 was run on each inner image whose r²SCAN+rVV10 energy over the start is positive and exceeds 80% of HSE06's at that top, and its highest counts as its top. Its own path wasn't relaxed.", "energy_by_image_meV_per_formula_unit": {"2": 11.4, "3": 22.0, "4": 22.2, "5": 17.7, "6": 13.7, "7": 16.6, "8": 19.3, "9": 18.8, "10": 8.7}}, "polarisation_uC_per_cm2": {"r²SCAN+rVV10": 54.1, "r²SCAN": 49.8, "PBEsol": 54.7, "LDA": 58.6}, "steepest_slope_as_a_field_there_and_back_MV_per_cm": {"r²SCAN+rVV10": [9.3, 9.5], "r²SCAN": [6.7, 6.3], "PBEsol": [9.0, 8.8], "LDA": [13.6, 12.2]}, "reversed_state's_energy_meV_per_formula_unit": {"r²SCAN+rVV10": -0.3, "r²SCAN": -0.9, "PBEsol": -0.3, "LDA": 0.3}, "antipolar_shift_near_halfway_A": {"r²SCAN+rVV10": 0.3, "r²SCAN": 0.32, "PBEsol": 0.3, "LDA": 0.27}, "r²SCAN+rVV10": {"polarisation_normal_to_the_film_uC_per_cm2": 31.5, "anions'_mean_travel_against_the_cations_A": 0.561, "effective_charge_of_an_anion_over_that_travel_e": -1.95, "images": {"charge_switched_uC_per_cm2": [0.0, 8.5, 18.9, 30.7, 41.8, 48.4, 55.3, 62.0, 66.7, 77.7, 88.8, 99.0, 108.1], "energy_meV_per_formula_unit": [0.0, 10.6, 29.7, 50.8, 60.1, 58.6, 56.3, 57.1, 57.3, 47.9, 27.5, 9.2, -0.3], "largest_force_left_eV_per_A": 0.04}}, "top": {"r²SCAN+rVV10": {"a_b_c_A": [5.421, 4.937, 5.091], "angles_deg": [89.6, 86.9, 88.1], "volume_per_cation_site_A3": 33.99, "by_element": {"Ti": {"bond_A": 1.958, "bader_charge_e": 2.37}, "Hf": {"coordination": 5.9, "bond_A": 2.084, "bader_charge_e": 2.73}, "O": {"coordination": 2.9, "bond_A": 2.066, "bader_charge_e": -1.34}}, "mean_anion_shifts_from_fluorite_A": {"tetragonal_along_a": 0.459, "polar_along_c": 0.07, "antipolar_along_c": 0.282}, "mean_stress_in_the_plane_GPa": -2.8}, "gap_eV": {"r²SCAN+rVV10": 3.68, "HSE06": 4.98}}}, "across the cation planes": {"motion": "The threefold oxygens go on through a plane of cations, by the Pbcm structure. That moves charge the opposite way to the other two routes.", "barrier_meV_per_formula_unit": {"r²SCAN+rVV10": 137.2, "r²SCAN": 150.6, "PBEsol": 136.7, "LDA": 134.3, "HSE06": 160.4}, "polarisation_uC_per_cm2": {"r²SCAN+rVV10": 69.7, "r²SCAN": 72.7, "PBEsol": 69.1, "LDA": 67.6}, "steepest_slope_as_a_field_there_and_back_MV_per_cm": {"r²SCAN+rVV10": [15.4, 15.8], "r²SCAN": [16.0, 16.4], "PBEsol": [16.0, 16.3], "LDA": [16.7, 17.2]}, "reversed_state's_energy_meV_per_formula_unit": {"r²SCAN+rVV10": -0.2, "r²SCAN": 0.0, "PBEsol": -0.1, "LDA": 0.0}, "r²SCAN+rVV10": {"polarisation_normal_to_the_film_uC_per_cm2": 40.6, "anions'_mean_travel_against_the_cations_A": 0.694, "effective_charge_of_an_anion_over_that_travel_e": -2.04, "images": {"charge_switched_uC_per_cm2": [0.0, 9.3, 20.9, 34.9, 51.3, 69.3, 87.6, 103.9, 117.7, 129.8, 139.3], "energy_meV_per_formula_unit": [0.0, 10.5, 43.2, 85.1, 121.7, 137.0, 122.4, 87.3, 44.9, 10.8, -0.2], "largest_force_left_eV_per_A": 0.04}}, "top": {"r²SCAN+rVV10": {"a_b_c_A": [5.231, 4.929, 4.966], "angles_deg": [91.2, 90.3, 90.3], "volume_per_cation_site_A3": 32.01, "by_element": {"Ti": {"bond_A": 1.975, "bader_charge_e": 2.34}, "Hf": {"coordination": 6.3, "bond_A": 2.119, "bader_charge_e": 2.72}, "O": {"coordination": 3.1, "bond_A": 2.085, "bader_charge_e": -1.34}}, "mean_anion_shifts_from_fluorite_A": {"tetragonal_along_a": 0.361, "polar_along_c": 0.619, "antipolar_along_c": 0.62}, "mean_stress_in_the_plane_GPa": 1.7}, "gap_eV": {"r²SCAN+rVV10": 3.41, "HSE06": 4.6}}}}, "easiest_uniform_route": {"r²SCAN+rVV10": "with the layers changing roles", "r²SCAN": "with the layers changing roles", "PBEsol": "with the layers changing roles", "LDA": "by the tetragonal structure", "HSE06": "with the layers changing roles"}, "lowest_free_path_found": {"search": "PET-MAD relaxed 14 paths, towards 3 reversed states. The one that was kept, by its r²SCAN+rVV10 top, began as the route with the layers changing roles, taken as a moving front. It has 2 high summits in PET-MAD, of which r²SCAN+rVV10 refined 1.", "barrier_meV_per_formula_unit": {"r²SCAN+rVV10": 48.1, "r²SCAN": 26.0, "PBEsol": 46.0, "LDA": 49.7, "HSE06": 11.6}, "r²SCAN+rVV10": {"barrier_eV_per_cell": 1.54, "barrier_over_the_lowest_uniform_one": 0.81, "rows_of_oxygen_at_the_top": {"under a fifth of the way": 3, "on their way": 13, "over four fifths of the way": 0}}, "top": {"r²SCAN+rVV10": {"a_b_c_A": [5.4, 4.935, 5.097], "angles_deg": [89.6, 87.1, 88.3], "volume_per_cation_site_A3": 33.9, "by_element": {"Ti": {"bond_A": 1.95, "bader_charge_e": 2.37}, "Hf": {"coordination": 6.0, "bond_A": 2.09, "bader_charge_e": 2.73}, "O": {"coordination": 2.9, "bond_A": 2.07, "bader_charge_e": -1.34}}, "mean_anion_shifts_from_fluorite_A": {"tetragonal_along_a": 0.448, "polar_along_c": 0.055, "antipolar_along_c": 0.271}, "mean_stress_in_the_plane_GPa": -2.3}, "gap_eV": {"r²SCAN+rVV10": 3.78, "HSE06": 5.08}}}, "changes": {"from": "HfO2 with Ti on 12.5% of the cation sites, stress-free", "the barrier to uniform reversal by the tetragonal structure, in meV per formula unit": {"r²SCAN+rVV10": -2.8, "r²SCAN": -5.7, "PBEsol": -2.2, "LDA": 2.1, "HSE06": -5.9, "methods_agree_on_the_sign": "no"}, "the barrier to uniform reversal with the layers changing roles, in meV per formula unit": {"r²SCAN+rVV10": 7.9, "PBEsol": 4.4, "HSE06": 11.2, "methods_agree_on_the_sign": "no"}, "the barrier to uniform reversal across the cation planes, in meV per formula unit": {"r²SCAN+rVV10": 2.4, "r²SCAN": 3.1, "PBEsol": 2.0, "LDA": 2.5, "HSE06": -0.3, "methods_agree_on_the_sign": "too close to tell"}, "the barrier on the lowest free path found, in meV per formula unit": {"r²SCAN": 7.0, "LDA": 2.0, "methods_agree_on_the_sign": "too close to tell", "note": "In the other case the free path's top may not be its true saddle. Its record lists a further doubt on this."}, "the polarisation that reverses by the tetragonal structure, in μC/cm²": {"r²SCAN+rVV10": -0.1, "r²SCAN": -0.2, "PBEsol": -0.1, "LDA": 0.0, "methods_agree_on_the_sign": "too close to tell"}, "the polarisation that reverses across the cation planes, in μC/cm²": {"r²SCAN+rVV10": 0.2, "r²SCAN": 0.3, "PBEsol": 0.1, "LDA": 0.0, "methods_agree_on_the_sign": "too close to tell"}}, "r²SCAN+rVV10_structure_at_the_top_with_the_layers_changing_roles": {"cell_A": [[10.84, -0.091, 0.14], [0.416, 9.864, 0.14], [0.416, -0.091, 10.173]], "fractional_positions": {"Ti": "0.0282 0.9912 0.0131; 0.2203 0.5114 0.2694; 0.5274 0.4934 0.5240; 0.4700 0.7471 0.7639", "Hf": "0.0198 0.9936 0.5140; 0.9826 0.2338 0.2491; 0.9776 0.2393 0.7567; 0.0246 0.4932 0.0158; 0.0160 0.4908 0.5144; 0.9832 0.7405 0.2520; 0.9792 0.7459 0.7591; 0.2323 0.0149 0.2595; 0.2287 0.0124 0.7619; 0.2711 0.2642 0.0283; 0.2675 0.2562 0.5232; 0.2300 0.5152 0.7580; 0.2709 0.7531 0.0223; 0.2760 0.7496 0.5161; 0.5150 0.9945 0.0209; 0.5189 0.9890 0.5188; 0.4796 0.2527 0.2654; 0.4748 0.2410 0.7558; 0.5222 0.4996 0.0076; 0.4829 0.7361 0.2553; 0.7269 0.0106 0.2601; 0.7248 0.0114 0.7636; 0.7700 0.2562 0.0192; 0.7721 0.2483 0.5182; 0.7265 0.5067 0.2656; 0.7324 0.5175 0.7553; 0.7707 0.7568 0.0252; 0.7750 0.7514 0.5175", "O": "0.1497 0.1330 0.1194; 0.0859 0.1194 0.3692; 0.1435 0.1358 0.6235; 0.0725 0.1092 0.8715; 0.0901 0.3856 0.1722; 0.1831 0.3993 0.4198; 0.0853 0.3901 0.6729; 0.1818 0.3977 0.9195; 0.1549 0.6265 0.1265; 0.0798 0.6119 0.3649; 0.1503 0.6327 0.6161; 0.0850 0.6252 0.8710; 0.0894 0.8895 0.1657; 0.1838 0.8944 0.4210; 0.0849 0.8919 0.6740; 0.1822 0.8990 0.9253; 0.4021 0.1321 0.1239; 0.3329 0.1400 0.3680; 0.3931 0.1129 0.6227; 0.3254 0.1385 0.8712; 0.3327 0.3808 0.1815; 0.4372 0.3644 0.4366; 0.3309 0.3595 0.6760; 0.4306 0.3573 0.9231; 0.4107 0.6318 0.1089; 0.3223 0.6306 0.3522; 0.4109 0.6152 0.6180; 0.3343 0.6349 0.8659; 0.3442 0.8719 0.1655; 0.4305 0.8503 0.4223; 0.3330 0.8545 0.6766; 0.4311 0.8551 0.9150; 0.6501 0.1316 0.1192; 0.5806 0.1188 0.3708; 0.6430 0.1293 0.6213; 0.5742 0.1167 0.8698; 0.5870 0.3904 0.1675; 0.6780 0.3894 0.4234; 0.5827 0.3919 0.6732; 0.6839 0.4037 0.9208; 0.6499 0.6356 0.1284; 0.5741 0.6085 0.3758; 0.6590 0.6202 0.6066; 0.5788 0.6302 0.8584; 0.5874 0.8885 0.1743; 0.6793 0.8934 0.4242; 0.5777 0.8760 0.6784; 0.6812 0.9000 0.9280; 0.9073 0.1097 0.1103; 0.8375 0.1236 0.3676; 0.8971 0.1149 0.6227; 0.8228 0.1418 0.8618; 0.8362 0.3574 0.1766; 0.9327 0.3458 0.4224; 0.8362 0.3629 0.6688; 0.9325 0.3538 0.9252; 0.9035 0.6194 0.1166; 0.8356 0.6257 0.3671; 0.9027 0.6192 0.6246; 0.8318 0.6411 0.8676; 0.8338 0.8574 0.1809; 0.9355 0.8485 0.4227; 0.8329 0.8625 0.6732; 0.9363 0.8660 0.9306"}}, "notes_on_the_results": {"doubts": ["On the free path HSE06 has only a point at the r²SCAN+rVV10 top, and is much lower there. Its own top may lie elsewhere on that path and be higher.", "The free path's top lies at 0.86 eV a cell in PET-MAD and 1.55 in r²SCAN+rVV10, where an atom has moved 0.26 Å from the path. So the search is a poor guide here, and it wasn't tested that this saddle still joins the two states."]}, "run_times": ["tighter r²SCAN+rVV10 relaxations of the phases in our DFT code, 6 runs (96 atoms): 70 to 169 s each on 8 vCPUs (AMD EPYC 9755, Intel Xeon).", "one route's r²SCAN+rVV10 relaxations and elastic bands in our DFT code, with starts and steps from PET-MAD, 4 runs (96 atoms): 822 to 1,264 s each on 8 vCPUs (AMD EPYC 9755).", "a search for paths with PET-MAD, and its r²SCAN+rVV10 saddles in our DFT code, 2 runs (96 atoms): 1,082 to 1,864 s each on 16 vCPUs (AMD EPYC 9755).", "r²SCAN+rVV10 single points in our DFT code, with a search for lower electronic states and Bader charges (96 atoms): 2,284 s on 8 vCPUs (AMD EPYC 9755).", "the phases, bands and saddle relaxed again in r²SCAN, in our DFT code, with steps from PET-MAD (96 atoms): 2,634 s on 8 vCPUs (AMD EPYC 9755).", "tighter r²SCAN relaxations of the phases in our DFT code (96 atoms): 448 s on 8 vCPUs (AMD EPYC 9755).", "r²SCAN single points in our DFT code, with a search for lower electronic states (96 atoms): 1,188 s on 8 vCPUs (AMD EPYC 9755).", "the phases, bands and saddle relaxed again in PBEsol, in our DFT code, with steps from PET-MAD (96 atoms): 1,402 s on 8 vCPUs (AMD EPYC 9755).", "tighter PBEsol relaxations of the phases in our DFT code (96 atoms): 213 s on 8 vCPUs (AMD EPYC 9755).", "PBEsol single points in our DFT code, with a search for lower electronic states (96 atoms): 257 s on 8 vCPUs (AMD EPYC 9755).", "the phases, bands and saddle relaxed again in LDA, in our DFT code, with steps from PET-MAD (96 atoms): 2,029 s on 8 vCPUs (AMD EPYC 9755).", "tighter LDA relaxations of the phases in our DFT code (96 atoms): 278 s on 8 vCPUs (AMD EPYC 9755).", "LDA single points in our DFT code, with a search for lower electronic states (96 atoms): 251 s on 8 vCPUs (AMD EPYC 9755).", "HSE06 single points in our DFT code, with a search for lower electronic states, 2 runs (96 atoms): 78 to 80 s each on one H100.", "r²SCAN+rVV10 single points in our DFT code, with a search for lower electronic states and Berry phases (96 atoms): 2,816 s on 8 vCPUs (AMD EPYC 9755).", "r²SCAN single points in our DFT code, with a search for lower electronic states and Berry phases (96 atoms): 2,856 s on 8 vCPUs (AMD EPYC 9755).", "PBEsol single points in our DFT code, with a search for lower electronic states and Berry phases (96 atoms): 704 s on 8 vCPUs (AMD EPYC 9755).", "LDA single points in our DFT code, with a search for lower electronic states and Berry phases (96 atoms): 861 s on 8 vCPUs (AMD EPYC 9755)."]}